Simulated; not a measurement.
{"formula": "HfZrNi4Ga2", "space_group": "P-6m2", "property": "plasma frequency and Fermi velocity", "method": {"name": "r²SCAN", "program": "The DFT code and BoltzTraP2 26.3.1", "known_error": "In our tests on 28 metals, its plasma frequencies missed the measured ones by 13% in the median and were mostly too high, most of all in the magnets Fe and FeSn, at 1.7 and 2.6 times the measured."}, "notes": ["BoltzTraP2 interpolated the bands from 150 irreducible k-points. The sums over the Fermi surface are at 300 K, without spin–orbit coupling. The plasma frequency is Drude's, unscreened. All electrons are taken to have one mean free path λ, which isn't calculated. Correlations that make electrons heavier are left out."], "structure": {"cell": {"a": 4.049, "c": 8.025}, "sites": [["Hf", "1a", 0, 0, 0], ["Zr", "1d", "1/3", "2/3", 0.5], ["Ni", "2g", 0, 0, 0.333], ["Ni", "2h", "1/3", "2/3", 0.1637], ["Ga", "2i", "2/3", "1/3", 0.2485]], "relaxed_in": "r²SCAN", "starting_structure": "a calculated one from the Open Quantum Materials Database"}, "values": {"plasma_frequency_eV": 4.42, "rms_fermi_velocity_1e5_m_per_s": 4.18, "resistivity_times_mean_free_path_1e-16_ohm_m2": 11.3, "lowest_plasma_frequency_eV": 3.51, "highest_plasma_frequency_eV": 4.81, "resistivity_times_mean_free_path_along_best_axis_1e-16_ohm_m2": 9.79, "resistivity_times_mean_free_path_along_worst_axis_1e-16_ohm_m2": 16.5}, "ground_state": {"method": "r²SCAN", "program": "dft", "energy_above_hull_meV_per_atom": 0, "magnetic_order": "none"}, "notes_on_the_results": {"notes": ["The plasma frequency is 4.81 eV in the ab plane and 3.51 along c, with a root mean square of 4.42. On their own k-mesh, these sums have 0.61 states per eV and atom at the Fermi level.", "The resistivity times λ is 9.79 × 10⁻¹⁶ Ω m² in the ab plane and 16.5 along c, with a harmonic mean of 11.3."]}, "run_times": {"this_property": ["r²SCAN single point with band energies, 2 runs (8 atoms, 500 k-points): 23 s (bands at 76 k-points) and 30 s (bands at 150 k-points) on 4 vCPUs (AMD EPYC).", "r²SCAN single point with band energies (8 atoms, 500 k-points, bands at 320 k-points): 18 s on 16 vCPUs (AMD EPYC).", "BoltzTraP2, band interpolation and Boltzmann transport, 2 runs (8 atoms, 5 bands): 5 s (76 irreducible k-points) and 5 s (150 irreducible k-points) on 4 vCPUs (Intel Xeon).", "Together these used 9.0 vCPU-minutes."]}}